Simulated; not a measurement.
{"formula": "Y5Rh2Ag", "space_group": "I4/mcm", "property": "Bader charges", "method": {"name": "r²SCAN, with Bader's analysis of the density", "program": "our DFT code", "known_error": "In our tests on over 100 crystals, our DFT code's and VASP's mean charges of an element differed by 0.01 e in the median, and by about 0.3 e at most, in perchlorates, where our DFT code's match a calculation with all the electrons."}, "notes": ["A Bader charge is not an oxidation state: in a salt it's usually smaller, and in an alloy it also counts how the atoms share the space.", "Our own script averages the atoms' charges, and gives any maximum of the density on a bond between two like atoms of a non-metal or metalloid to those atoms.", "Electrons between the atoms, as in an electride, count as an atom's unless the density has a maximum there."], "structure": {"cell": {"a": 7.666, "c": 13.531}, "sites": [["Y", "4c", 0, 0, 0], ["Y", "16l", 0.161, 0.661, 0.137], ["Rh", "8h", 0.3611, 0.8611, 0], ["Ag", "4a", 0, 0, 0.25]], "relaxed_in": "r²SCAN", "starting_structure": "a calculated one from the Alexandria database"}, "values": {"mean_charges_e": {"Y": 1.38, "Rh": -2.38, "Ag": -2.13}, "mean_basin_volumes_Å3": {"Y": 19.2, "Rh": 32.0, "Ag": 38.9}}, "ground_state": {"method": "r²SCAN", "program": "our DFT code", "energy_above_hull_meV_per_atom": 5, "magnetic_order": "none"}, "run_times": {"this_property": ["Our DFT code, r²SCAN single point with Bader charges (16 atoms, 245 k-points, spin-polarised): 2.2 min on 16 vCPUs (AMD EPYC)."]}}